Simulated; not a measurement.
{"formula": "Fr3HI2", "space_group": "P-3m1", "property": "spin–orbit splittings at the band edges", "method": {"name": "r²SCAN with spin–orbit coupling", "program": "dft", "known_error": "In our tests on 11 semiconductors with no atom heavier than tellurium, r²SCAN's split-off energies were typically 5% under the measured ones (in Carrier and Wei, arXiv:cond-mat/0403409), while its gaps are usually too narrow, and its spin splittings have had only one test against measurement (Sakano et al., arXiv:1205.3005)."}, "notes": ["The bands, and so the gap, were made self-consistent with spin–orbit coupling, with no atom moved.", "The crystal has an inversion, which with time reversal keeps every level twofold, so no band's spins are split.", "The remaining notes are on the crystal's structure and ground state.", "Nearly all the compounds of Fr from which the hull is built are copies of like elements' compounds, so a missing competing phase is likelier than usual.", "The gap in r²SCAN+rVV10 is typically 20 to 30% too narrow, by our tests."], "structure": {"cell": {"a": 5.152, "c": 13.04}, "sites": [["Fr", "1a", 0, 0, 0], ["Fr", "2d", "1/3", "2/3", 0.3781], ["H", "1b", 0, 0, 0.5], ["I", "2d", "1/3", "2/3", 0.8106]], "relaxed_in": "r²SCAN+rVV10", "starting_structure": "a guess, made by putting other elements into another crystal's structure, with its cell estimated from like compounds, by learned potentials and a fit to DFT's volumes"}, "values": {"r²SCAN_gap_without_the_coupling_eV": 3.11, "r²SCAN_gap_with_the_coupling_eV": 3.1, "valence_top_at": "H", "conduction_bottom_at": "A", "valence_spin_splitting_meV": 0, "valence_spin_splitting_coefficient_α_eV_Å": 0, "conduction_spin_splitting_meV": 0, "conduction_spin_splitting_coefficient_α_eV_Å": 0}, "ground_state": {"method": "r²SCAN+rVV10", "program": "dft", "energy_above_hull_meV_per_atom": 64, "magnetic_order": "none"}, "notes_on_the_results": {"notes": ["Without the coupling, neither edge is a threefold level that lies clear of the other bands, so no split-off energy is given."]}, "run_times": {"this_property": ["r²SCAN single point, 2 runs (6 atoms): 12 s (36 k-points) and 24 s (144 k-points) on 4 vCPUs (Intel Xeon).", "r²SCAN single point with band energies, 2 runs (6 atoms, 36 k-points): 16 s (bands at 27 k-points) and 30 s (bands at 53 k-points) on 4 vCPUs (Intel Xeon).", "r²SCAN+SOC single point with band energies (6 atoms, 36 k-points, with a search for the band edges over many further k-points): 2.5 min on 16 vCPUs (Intel Xeon).", "Together these used 45 vCPU-minutes."]}}